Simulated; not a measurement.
{"formula": "Ga(HF2)F2", "space_group": "C2/c", "property": "relaxed structure and formation energy", "method": {"name": "r²SCAN+rVV10", "program": "dft", "known_error": "On layered crystals in our tests, it missed measured formation enthalpies by 0.08 eV per atom and volumes by 1.9% on average; but in 131 F-rich crystals, r²SCAN+rVV10, mostly without a U, made every volume smaller than the measured one, by 6% on average. Its competing phases and elements may have used any of our builds. Put on one zero, their energies agreed within 0.13 meV per atom in nine of ten, but about one magnetic run in fifty ended in another state."}, "notes": ["The hull is built from a list of measured and predicted phases of these elements, in the same method. Most of those were relaxed by a learned potential and then loosely by DFT, which in a few left the potential's cell as it was.", "A label such as F1 counts that element's sites, in the structure's order.", "The formation energy is relative to α-Ga, H₂ molecules and F₂ molecules.", "Our list of phases has no other structure of this formula, so none was compared.", "The gap of a halide in r²SCAN+rVV10 is typically 25 to 35% too narrow, by our tests."], "values": {"formation_energy_eV_per_atom": -2.458, "energy_above_hull_meV_per_atom": 64, "cohesive_energy_eV_per_atom": 3.94, "band_gap_eV": 6.6, "gap_is_direct": true, "least_direct_gap_eV": 6.6, "density_g_per_cm3": 3.97, "volume_Å3_per_atom": 10.22, "magnetic_order": "none", "dimensions_of_bonding": 2, "is_polar": false, "nearest_neighbours_Å": {"H–F": 1.14, "Ga–F": 1.87}, "neighbours": {"Ga": "6 F (2 at 1.87, 2 at 1.89 and 2 at 1.93 Å) [GaF₆ octahedron, angles 78 to 95°]", "H": "2 F at 1.14 Å (172° apart)", "F1": "2 Ga at 1.89 and 1.93 Å (102° apart)", "F2": "1 H at 1.14 Å and 1 Ga at 1.87 Å"}, "shortest_distances_of_other_pairs_Å": {"Ga–Ga": 2.96}, "lowest_mixture_of_other_formulas": [{"formula": "GaF3", "space_group": "R-3c", "share_of_atoms": 0.667, "formation_energy_eV_per_atom": -2.944, "structure_is_from": "the Materials Project"}, {"formula": "HF", "space_group": "Cmc2_1", "share_of_atoms": 0.333, "formation_energy_eV_per_atom": -1.678, "structure_is_from": "our own calculations"}], "energy_above_that_mixture_meV_per_atom": 64}, "structure": {"cell": {"a": 5.037, "b": 11.448, "c": 4.938, "beta": 120.56}, "sites": [["Ga", "4e", 0, 0.0711, 0.25], ["H", "4e", 0, 0.6754, 0.25], ["F", "8f", 0.2228, 0.054, 0.6922], ["F", "8f", 0.2241, 0.3179, 0.745]], "relaxed_in": "r²SCAN+rVV10", "before_relaxation": {"source": "a calculated one from the Alexandria database", "space_group": "C2/c", "cell": {"a": 5.023, "b": 12.307, "c": 5.132, "beta": 112.81}, "sites": [["Ga", "4e", 0, 0.0651, 0.25], ["H", "4e", 0, 0.6675, 0.25], ["F", "8f", 0.2127, 0.0504, 0.6505], ["F", "8f", 0.2372, 0.3271, 0.7727]]}}, "notes_on_the_results": {"notes": ["DFT reaches this structure both by itself and after a learned potential has taken the relaxation's first steps. No distortion of lower symmetry was looked for, except any that an order of spins or orbitals brings, so the crystal may be unstable against one.", "Through its 6 F, Ga shares edges with 2 Ga.", "The strongest bonds, judged by their lengths, form layers, and the shortest contact between those is H–F at 2.70 Å. Between atoms other than H it is F–F at 2.86 Å.", "No moments survive from a start with parallel spins.", "The band gap is direct, at Γ."]}, "run_times": {"relaxation_and_ground_state": ["The learned potential PET-MAD, first guess at the structure, which DFT may not use (12 atoms): 13 s on 4 vCPUs (AMD EPYC).", "r²SCAN+rVV10 single point, 2 runs (12 atoms, 60 k-points, spin-polarised): 8 to 12 s each on 4 vCPUs.", "r²SCAN+rVV10 relaxation, 3 runs (12 atoms): from 5 s (80 k-points, 2 steps) to 16 s (60 k-points, 16 steps) on 16 vCPUs (Intel Xeon), summing to 28 s.", "r²SCAN+rVV10 relaxation, 2 runs (12 atoms): 10 s (60 k-points, 4 steps) and 22 s (40 k-points, 9 steps) on 4 vCPUs (Intel Xeon).", "r²SCAN+rVV10 single point with band energies (12 atoms, 80 k-points, bands at 163 k-points): 10 s on 16 vCPUs (Intel Xeon).", "r²SCAN+rVV10 single point with band energies (12 atoms, 80 k-points, bands at 6 k-points): 5 s on 4 vCPUs (AMD EPYC).", "Together these used 15 vCPU-minutes."]}}